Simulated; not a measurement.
{"formula": "RhPt6Ag", "space_group": "P4/mmm", "property": "orbital make-up of the electronic states", "method": {"name": "r²SCAN, with Löwdin's projections of the states", "program": "our DFT code", "known_error": "In our tests on 61 crystals, our DFT code and VASP agreed within 0.05 eV on a centre and 1 point on a share nine times in ten, but another choice of orbitals often changes a share by 10 to 60% of itself, and typically moves a centre by 0.1 eV, or by 0.3 for an early metal's d and 0.7 for a metal's p."}, "notes": ["Our DFT code projects the states on free atoms' orbitals, made orthogonal by Löwdin's method, and our own script averages over energy, so counts and shares are approximate.", "A shell's centre is the mean energy of the middle 80% of its filled states, over all its element's atoms, and its marks are the means around their 10% and 90% points. Its count includes its share of the bonds, so a formally empty shell has one too.", "Energies are from the Fermi level, and states are counted down to −12 eV. A shell may have gaps between its marks, so its centre is a mean and needn't be a level. Weight in a distant band can pull a mark far out, and the centre too.", "Densities of states are of both spins, and are converged to about 5%, except beside narrow peaks and in dips. Those at the Fermi level are averaged over about 0.1 eV, so beside a steep edge they take in its tail.", "The rest of the states lies in shells that aren't named, such as most elements' outer s, or in no orbital, as between the atoms. Most metals' empty p shells aren't projected on, so their neighbours' counts and shares take in part of that weight.", "These states are calculated without spin–orbit coupling, which would split Pt 5d.", "The remaining notes are on the crystal's structure and ground state.", "The magnetic orders were compared without spin–orbit coupling, which is strong on Rh, and can change which is lowest.", "r²SCAN can give a metal moments that are too large, or that the real one lacks, and can choose the wrong order."], "values": {"filled_shells": {"Rh 4d": {"electrons_per_atom": 8.1, "centre_eV": -2.83, "lower_mark_eV": -5.8, "upper_mark_eV": -0.5}, "Pt 5d": {"electrons_per_atom": 9.0, "centre_eV": -3.3, "lower_mark_eV": -5.9, "upper_mark_eV": -0.8}, "Ag 4d": {"electrons_per_atom": 9.8, "centre_eV": -4.44, "lower_mark_eV": -6.2, "upper_mark_eV": -1.9}}, "states_at_the_fermi_level_per_eV_per_atom": 0.96, "mean_states_per_eV_per_atom_in_ranges_from_the_fermi_level": {"−1.5 to 0 eV": 1.27, "−0.3 to 0 eV": 1.07, "0 to 0.3 eV": 0.96, "0 to 1.5 eV": 0.58}, "shares_at_the_fermi_level_percent": {"Pt 5d": 76, "Rh 4d": 16, "Ag 4d": 1, "the rest": 7}, "states_at_the_fermi_level_per_eV_per_atom_of_its_element": {"Rh 4d": 1.19, "Pt 5d": 0.98, "Ag 4d": 0.1}}, "structure": {"cell": {"a": 3.947, "c": 7.872}, "sites": [["Rh", "1a", 0, 0, 0], ["Pt", "1c", 0.5, 0.5, 0], ["Pt", "1d", 0.5, 0.5, 0.5], ["Pt", "4i", 0, 0.5, 0.2446], ["Ag", "1b", 0, 0, 0.5]], "relaxed_in": "r²SCAN", "starting_structure": "a calculated one from the Alexandria database"}, "ground_state": {"method": "r²SCAN", "program": "our DFT code", "energy_above_hull_meV_per_atom": 24, "magnetic_order": "ferromagnetic"}, "notes_on_the_results": {"notes": ["Within 1.5 eV of the Fermi level the density of states, per eV and atom and averaged over about 0.1 eV, is highest (1.37) at −0.40 eV. Within 1.5 eV of the Fermi level it is lowest (0.26) at the upper end of that range."]}, "run_times": {"this_property": ["Our DFT code, r²SCAN single point with density of states (8 atoms, 405 k-points, 2,601-point k-mesh for the density of states, spin-polarised): 25 s on 16 vCPUs (AMD EPYC)."]}}